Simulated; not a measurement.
{"formula": "Cs2Co2PtSe4", "space_group": "Fmmm", "property": "orbital make-up of the electronic states", "method": {"name": "r²SCAN+rVV10, with Löwdin's projections of the states", "program": "our DFT code", "known_error": "In our tests on 61 crystals, our DFT code and VASP agreed within 0.05 eV on a centre and 1 point on a share nine times in ten, but another choice of orbitals often changes a share by 10 to 60% of itself, and typically moves a centre by 0.1 eV, or by 0.3 for an early metal's d and 0.7 for a metal's p."}, "notes": ["Our DFT code projects the states on free atoms' orbitals, made orthogonal by Löwdin's method, and our own script averages over energy, so counts and shares are approximate.", "A shell's centre is the mean energy of the middle 80% of its filled states, over all its element's atoms, and its marks are the means around their 10% and 90% points. Its count includes its share of the bonds, so a formally empty shell has one too.", "Energies are from the valence-band top, and states are counted down to −12 eV, or −17 for Cs 5p and Se 4p. A shell may have gaps between its marks, so its centre is a mean and needn't be a level. Weight in a distant band can pull a mark far out, and the centre too.", "The shares of the highest filled and the lowest empty state are means over any states that are degenerate with them. Those within 0.3 eV can differ, since a flatter band nearby can outweigh that state.", "The rest of the states lies in shells that aren't named, such as most elements' outer s, or in no orbital, as between the atoms. Most metals' empty p shells aren't projected on, so their neighbours' counts and shares take in part of that weight.", "The empty d shell of Cs isn't projected on, so the other atoms' shares take in part of that weight.", "These states are calculated without spin–orbit coupling, which would split Cs 5p, Pt 5d and Se 4p.", "The remaining notes are on the crystal's structure and ground state.", "r²SCAN's large moments can open a gap in a chalcogenide or pnictide of Fe, Co or Ni that is really a metal, as FeSe is, though a real gap may also be over twice as wide.", "r²SCAN+rVV10 can choose the wrong magnetic order, or give one to a crystal that really has none."], "structure": {"cell": {"a": 6.207, "b": 10.809, "c": 14.385}, "sites": [["Cs", "8i", 0, 0, 0.3403], ["Co", "8e", 0.25, 0.25, 0], ["Pt", "4a", 0, 0, 0], ["Se", "16m", 0, 0.1745, 0.1105]], "relaxed_in": "r²SCAN+rVV10", "starting_structure": "a calculated one, made by putting other elements into a structure from the Materials Project or the Crystallography Open Database and relaxing it with the learned potential PET-OMat"}, "values": {"filled_shells": {"Cs 5p": {"electrons_per_atom": 6.0, "centre_eV": -9.2, "lower_mark_eV": -9.5, "upper_mark_eV": -8.7}, "Co 3d": {"electrons_per_atom": 7.7, "centre_eV": -1.76, "lower_mark_eV": -3.9, "upper_mark_eV": -0.4}, "Pt 5d": {"electrons_per_atom": 8.8, "centre_eV": -3.17, "lower_mark_eV": -5.4, "upper_mark_eV": -1.5}, "Se 4p": {"electrons_per_atom": 4.7, "centre_eV": -3.56, "lower_mark_eV": -5.7, "upper_mark_eV": -1.3}}, "shares_within_0.3_eV_of_the_valence_band_top_percent": {"Co 3d": 68, "Se 4p": 19, "Pt 5d": 8, "the rest": 5}, "shares_within_0.3_eV_of_the_conduction_band_bottom_percent": {"Se 4p": 48, "Co 3d": 40, "Pt 5d": 3, "the rest": 10}, "shares_of_the_highest_filled_state_percent": {"Co 3d": 56, "Se 4p": 28, "Pt 5d": 12, "the rest": 5}, "shares_of_the_lowest_empty_state_percent": {"Se 4p": 42, "Co 3d": 42, "Pt 5d": 3, "the rest": 14}}, "ground_state": {"method": "r²SCAN+rVV10", "program": "our DFT code", "energy_above_hull_meV_per_atom": 58, "magnetic_order": "antiferromagnetic"}, "notes_on_the_results": {"notes": ["The highest energy at which Cs 5p holds most of the states is −8.82 eV, and the next band begins 2.40 eV above that."]}, "run_times": {"this_property": ["Our DFT code, r²SCAN+rVV10 single point with density of states (9 atoms, 6×6×6 k-mesh, 11×11×11 k-mesh for the density of states, spin-polarised): 2.9 min on 16 vCPUs (Intel Xeon)."]}}